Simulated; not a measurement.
{"formula": "Ti6GaC3", "space_group": "P2_1/m", "property": "orbital make-up of the electronic states", "method": {"name": "r²SCAN, with Löwdin's projections of the states", "program": "our DFT code", "known_error": "In our tests on 61 crystals, our DFT code and VASP agreed within 0.05 eV on a centre and 1 point on a share nine times in ten, but another choice of orbitals often changes a share by 10 to 60% of itself, and typically moves a centre by 0.1 eV, or by 0.3 for an early metal's d and 0.7 for a metal's p."}, "notes": ["Our DFT code projects the states on free atoms' orbitals, made orthogonal by Löwdin's method, and our own script averages over energy, so counts and shares are approximate.", "A shell's centre is the mean energy of the middle 80% of its filled states, over all its element's atoms, and its marks are the means around their 10% and 90% points. Its count includes its share of the bonds, so a formally empty shell has one too.", "Energies are from the Fermi level, and states are counted down to −17 eV. A shell may have gaps between its marks, so its centre is a mean and needn't be a level. Weight in a distant band can pull a mark far out, and the centre too.", "Densities of states are of both spins, and are converged to about 5%, except beside narrow peaks and in dips. Those at the Fermi level are averaged over about 0.1 eV, so beside a steep edge they take in its tail.", "The rest of the states lies in shells that aren't named, such as most elements' outer s, or in no orbital, as between the atoms. Most metals' empty p shells aren't projected on, so their neighbours' counts and shares take in part of that weight."], "caution": "The crystal's structure or ground state is in some doubt; see the notes after the results.", "values": {"filled_shells": {"Ti 3d": {"electrons_per_atom": 2.8, "centre_eV": -2.09, "lower_mark_eV": -6.1, "upper_mark_eV": -0.3}, "Ga 4s": {"electrons_per_atom": 1.3, "centre_eV": -6.34, "lower_mark_eV": -8.0, "upper_mark_eV": -3.2}, "Ga 4p": {"electrons_per_atom": 2.5, "centre_eV": -2.16, "lower_mark_eV": -5.7, "upper_mark_eV": -0.7}, "C 2p": {"electrons_per_atom": 3.4, "centre_eV": -3.42, "lower_mark_eV": -4.8, "upper_mark_eV": -2.3}}, "states_at_the_fermi_level_per_eV_per_atom": 0.49, "mean_states_per_eV_per_atom_in_ranges_from_the_fermi_level": {"−1.5 to 0 eV": 0.67, "−0.3 to 0 eV": 0.59, "0 to 0.3 eV": 0.51, "0 to 1.5 eV": 0.59}, "shares_at_the_fermi_level_percent": {"Ti 3d": 86, "Ga 4p": 3, "C 2p": 3, "the rest": 7}, "states_at_the_fermi_level_per_eV_per_atom_of_its_element": {"Ti 3d": 0.7, "Ga 4s": 0.015, "Ga 4p": 0.17, "C 2p": 0.051}}, "structure": {"cell": {"a": 8.971, "b": 3.061, "c": 9.833, "beta": 103.33}, "sites": [["Ti", "2e", 0.024, 0.25, 0.1293], ["Ti", "2e", 0.1776, 0.25, 0.7445], ["Ti", "2e", 0.3075, 0.25, 0.2918], ["Ti", "2e", 0.4212, 0.25, 0.5858], ["Ti", "2e", 0.7081, 0.25, 0.9727], ["Ti", "2e", 0.8823, 0.25, 0.5409], ["Ga", "2e", 0.5485, 0.25, 0.1737], ["C", "2e", 0.1326, 0.25, 0.9487], ["C", "2e", 0.6522, 0.25, 0.5635], ["C", "2e", 0.9808, 0.25, 0.3475]], "relaxed_in": "r²SCAN", "starting_structure": "a calculated one from the Alexandria database"}, "ground_state": {"method": "r²SCAN", "program": "our DFT code", "energy_above_hull_meV_per_atom": 106, "magnetic_order": "ferromagnetic", "kind_of_order_is_decided_in_this_method": false}, "notes_on_the_results": {"notes": ["Within 1.5 eV of the Fermi level the density of states, per eV and atom and averaged over about 0.1 eV, is highest (0.90) at −1.10 eV. Within 1.5 eV of the Fermi level it is lowest (0.44) at the lower end of that range.", "The remaining notes are on the crystal's structure and ground state.", "The magnetic order is undecided, since a rougher run with opposed spins, which are slight within the atomic spheres, ended near or below parallel spins and wasn't followed up. DFT often gives a metal weak moments that the real one lacks, so this one's may not be real."]}, "run_times": {"this_property": ["Our DFT code, r²SCAN single point with density of states (20 atoms, 192 k-points, 1,176-point k-mesh for the density of states, spin-polarised): 2.8 min on 16 vCPUs (AMD EPYC)."]}}